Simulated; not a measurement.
{"formula": "BaAg2SiTe3Se", "space_group": "P1", "property": "electronic permittivity and Born charges", "method": {"name": "HSE06 perturbation theory, with the ions held, on the structure from r²SCAN+rVV10", "program": "dft", "known_error": "In our tests of HSE06 on 19 crystals without moments, the electronic permittivity was typically 2% from the measured one, and at worst 35% too low."}, "notes": ["The indices and the reflectance, at normal incidence, hold well below the gap and above the vibrations, and the polarisability is by Clausius and Mossotti's relation. A single permittivity is a mean over directions, and the single index and the reflectance follow from the mean electronic permittivity. The principal indices are listed lowest first, and the birefringence is their spread.", "Tensors have x along a and y in the plane of a and b, and a Born tensor is that of the atom at its site's listed position, with a row for each direction of the field. An element's sites are numbered in the structure's order.", "The structure's stability wasn't tested in HSE06.", "The remaining notes are on the crystal's structure and ground state.", "The ground state's two gaps alone don't show whether spin–orbit coupling has inverted the bands.", "r²SCAN+rVV10 puts Cu's and Ag's filled d levels too high, so such a compound's gap is typically 0.6 to 1.1 eV too narrow, and can close."], "caution": "Some of these results are doubtful; see the notes after them.", "structure": {"cell": {"a": 6.683, "b": 6.828, "c": 6.852, "alpha": 112.75, "beta": 113.96, "gamma": 100.95}, "sites": [["Ag", "1a", 0, 0, 0], ["Ag", "1a", 0.3298, 0.3334, 0.959], ["Ba", "1a", 0.1504, 0.6768, 0.4561], ["Si", "1a", 0.6837, 0.1622, 0.4627], ["Te", "1a", 0.3242, 0.8071, 0.0724], ["Te", "1a", 0.6249, 0.5151, 0.4632], ["Te", "1a", 0.6971, 0.1958, 0.8477], ["Se", "1a", 0.0277, 0.1531, 0.4764]], "relaxed_in": "r²SCAN+rVV10", "starting_structure": "a calculated one from the Open Quantum Materials Database"}, "values": {"electronic_permittivity": 7.46, "refractive_index": 2.73, "principal_refractive_indices": [2.606, 2.722, 2.863], "birefringence": 0.257, "reflectance_below_the_gap": 0.215, "electronic_polarisability_Å3_per_formula_unit": 39.2, "electronic_permittivity_tensor": [[7.26, -0.45, 0.36], [-0.45, 7.26, -0.19], [0.36, -0.19, 7.87]], "born_charges_e": [{"site": "Ag1", "mean": 1.05, "tensor": [[0.96, -0.22, -0.09], [-0.29, 0.71, 0.14], [0.09, 0.07, 1.49]]}, {"site": "Ag2", "mean": 1.27, "tensor": [[1.31, -0.34, 0.12], [-0.38, 1.17, -0.05], [-0.03, -0.02, 1.32]]}, {"site": "Ba", "mean": 2.78, "tensor": [[2.86, 0.14, -0.19], [0.18, 2.8, 0.15], [-0.13, 0.18, 2.68]]}, {"site": "Si", "mean": 2.37, "tensor": [[2.44, 0.11, 0.26], [0.06, 2.31, -0.14], [0.27, -0.28, 2.37]]}, {"site": "Te1", "mean": -1.74, "tensor": [[-1.2, -0.15, -0.1], [0.06, -1.79, 0.07], [0.07, -0.09, -2.22]]}, {"site": "Te2", "mean": -1.85, "tensor": [[-2.04, 0.29, -0.11], [0.26, -1.95, -0.38], [-0.24, 0.03, -1.57]]}, {"site": "Te3", "mean": -1.75, "tensor": [[-1.63, -0.08, -0.13], [-0.17, -1.39, 0.07], [-0.02, -0.1, -2.23]]}, {"site": "Se", "mean": -2.13, "tensor": [[-2.7, 0.26, 0.24], [0.28, -1.86, 0.14], [0, 0.21, -1.83]]}]}, "ground_state": {"method": "r²SCAN+rVV10", "program": "dft", "energy_above_hull_meV_per_atom": 35, "magnetic_order": "none"}, "notes_on_the_results": {"notes": ["Where the gap without exact exchange is narrow or closed, as it is here, HSE06's electronic permittivity can be far off.", "Spin–orbit coupling may invert the bands, and these values, which leave it out, could then be far off."]}, "run_times": {"this_property": ["HSE06 single point (8 atoms, 48 k-points): 21 s on 16 vCPUs (AMD EPYC).", "HSE06 DFPT permittivity and Born charges with their ground state (8 atoms, 48 k-points, 6×6×6 k-mesh for the field's response in a reduced basis, 8×8×8 k-mesh for the sum of the electric susceptibility, 2×2×2 k-mesh for the exact exchange in that response): 21 min on 32 vCPUs (Intel Xeon).", "Together these used 11 vCPU-hours."]}}